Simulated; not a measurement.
{"formula": "La11Co5In", "space_group": "C2/m", "property": "electric field gradients and quadrupole couplings", "method": {"name": "r²SCAN", "program": "dft", "known_error": "In our tests on 74 crystals, none a known magnet or with a U, 83 quadrupole couplings lay typically 10% from the measured ones, but small ones can be far off, and in four salts with nearly degenerate d orbitals Fe's Mössbauer splittings were mostly 1.6 to 3 times too large."}, "notes": ["The gradients are for atoms at rest. Vzz is the tensor's principal value of largest size. A coupling is the size of eQVzz/h, for the isotope's tabulated quadrupole moment Q (Stone, IAEA, INDC(NDS)-0833, 2021). A site's number counts its element's sites in the structure's order.", "Spin–orbit coupling is left out, which can move the gradients at and beside In. In our tests it moved some heavy elements' by next to nothing, and Bi's in Bi₂Se₃ by over half.", "The gradients are those of the magnetic state, whose order, uneven filling of the orbitals or slight distortion can give a site a gradient or an asymmetry that the structure's symmetry forbids. Where it makes a site's atoms differ, the largest is given. An NQR line leaves out the hyperfine field of that order, which would split it.", "The remaining notes are on the crystal's structure and ground state.", "r²SCAN puts the magnetic metals Cr, Fe and Co too low in energy beside many of their compounds, so one that has been made can seem unstable, most of all where that element is among its competing phases."], "caution": "Some of these results are doubtful; see the notes after them.", "values": {"sites": {"La1": {"Vzz_1e21_V_per_m2": 11.9, "asymmetry": 0.68, "isotope": "139La", "quadrupole_coupling_size_MHz": 59.4, "highest_NQR_line_MHz": 12.1}, "La2": {"Vzz_1e21_V_per_m2": 8.44, "asymmetry": 0.28, "isotope": "139La", "quadrupole_coupling_size_MHz": 42.0, "highest_NQR_line_MHz": 8.94}, "La3": {"Vzz_1e21_V_per_m2": 10.1, "asymmetry": 0.97, "isotope": "139La", "quadrupole_coupling_size_MHz": 50.5, "highest_NQR_line_MHz": 9.72}, "La4": {"Vzz_1e21_V_per_m2": 11.8, "asymmetry": 0.57, "isotope": "139La", "quadrupole_coupling_size_MHz": 59.0, "highest_NQR_line_MHz": 12.2}, "Co1": {"Vzz_1e21_V_per_m2": 14.2, "asymmetry": 0.15, "isotope": "59Co", "quadrupole_coupling_size_MHz": 144, "highest_NQR_line_MHz": 30.9}, "Co2": {"Vzz_1e21_V_per_m2": 11.5, "asymmetry": 0.44, "isotope": "59Co", "quadrupole_coupling_size_MHz": 117, "highest_NQR_line_MHz": 24.5}, "In": {"Vzz_1e21_V_per_m2": 3.27, "asymmetry": 0.63, "Vzz_axis": "at 26° to its shortest bond (to La)", "isotope": "115In", "quadrupole_coupling_size_MHz": 61.0, "highest_NQR_line_MHz": 9.84}}}, "structure": {"cell": {"a": 11.201, "b": 13.736, "c": 6.955, "beta": 114.23}, "sites": [["La", "2a", 0, 0, 0], ["La", "4i", 0.3482, 0, 0.1302], ["La", "8j", 0.0873, 0.2313, 0.8114], ["La", "8j", 0.2119, 0.3774, 0.4462], ["Co", "2d", 0, 0.5, 0.5], ["Co", "8j", 0.176, 0.1794, 0.1865], ["In", "2c", 0, 0, 0.5]], "relaxed_in": "r²SCAN", "starting_structure": "a calculated one from the Alexandria database"}, "ground_state": {"method": "r²SCAN", "program": "dft", "energy_above_hull_meV_per_atom": 90, "magnetic_order": "ferromagnetic", "kind_of_order_is_decided_in_this_method": false}, "notes_on_the_results": {"notes": ["By Löwdin's projections, In's p orbital along the axis of Vzz holds 0.81 electrons, and the two across it 0.82 each on average. These counts move charge from anions to cations, so they compare only between sites with like neighbours, and to about 0.03 electron. In our tests an imbalance of under 0.2 electron followed the gradient poorly.", "At La1, La2, La3, La4, Co1 and Co2, a coarser mesh of k-points may change the gradient by up to a quarter, or by 0.04 × 10²¹ V/m² where it is small.", "Where the asymmetry is near 1, Vzz's sign and axis say little.", "The remaining notes are on the crystal's structure and ground state.", "The magnetic order is undecided, since no order with opposed spins was tried. DFT often gives a metal weak moments that the real one lacks, so this one's may not be real."]}, "run_times": {"this_property": ["r²SCAN single point with electric field gradients, 2 runs (17 atoms, spin-polarised): 2.4 min (175 k-points) and 11 min (441 k-points) on 16 vCPUs.", "r²SCAN single point (17 atoms, 175 k-points, spin-polarised): 7.2 min on 16 vCPUs (Intel Xeon).", "Together these used 5.4 vCPU-hours."]}}